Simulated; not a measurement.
{"formula": "ScGa2", "space_group": "P6/mmm", "property": "plasma frequency and Fermi velocity", "method": {"name": "r²SCAN", "program": "The DFT code and BoltzTraP2 26.3.1", "known_error": "In our tests on 28 metals, its plasma frequencies missed the measured ones by 13% in the median and were mostly too high, most of all in the magnets Fe and FeSn, at 1.7 and 2.6 times the measured."}, "notes": ["BoltzTraP2 interpolated the bands from 297 irreducible k-points. The sums over the Fermi surface are at 300 K, without spin–orbit coupling. The plasma frequency is Drude's, unscreened. All electrons are taken to have one mean free path λ, which isn't calculated. Correlations that make electrons heavier are left out."], "structure": {"cell": {"a": 4.267, "c": 3.327}, "sites": [["Sc", "1a", 0, 0, 0], ["Ga", "2d", "1/3", "2/3", 0.5]], "relaxed_in": "r²SCAN", "starting_structure": "a calculated one from the Alexandria database"}, "values": {"plasma_frequency_eV": 4.95, "rms_fermi_velocity_1e5_m_per_s": 6.71, "resistivity_times_mean_free_path_1e-16_ohm_m2": 14.2, "lowest_plasma_frequency_eV": 4.43, "highest_plasma_frequency_eV": 5.85, "resistivity_times_mean_free_path_along_best_axis_1e-16_ohm_m2": 11.2, "resistivity_times_mean_free_path_along_worst_axis_1e-16_ohm_m2": 16.3}, "ground_state": {"method": "r²SCAN", "program": "dft", "energy_above_hull_meV_per_atom": 12, "magnetic_order": "none"}, "notes_on_the_results": {"notes": ["The plasma frequency is 4.43 eV in the ab plane and 5.85 along c, with a root mean square of 4.95. On their own k-mesh, these sums have 0.36 states per eV and atom at the Fermi level.", "The resistivity times λ is 16.3 × 10⁻¹⁶ Ω m² in the ab plane and 11.2 along c, with a harmonic mean of 14.2.", "The remaining notes are on the crystal's structure and ground state.", "The crystal lies 12 meV per atom above another structure of this formula, a measured one (COD 1523235) in space group Imma."]}, "run_times": {"this_property": ["r²SCAN single point with band energies, 3 runs (3 atoms, 972 k-points): from 5 s (bands at 128 k-points) to 9 s (bands at 320 k-points) on 4 vCPUs, summing to 19 s.", "BoltzTraP2, band interpolation and Boltzmann transport, 2 runs (3 atoms, 4 bands): 5 s (128 irreducible k-points) and 6 s (297 irreducible k-points) on 4 vCPUs (AMD EPYC).", "Together these used 2.0 vCPU-minutes."]}}